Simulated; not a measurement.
{"formula": "Se2S", "space_group": "C2", "property": "relaxed structure and formation energy", "method": {"name": "r²SCAN+rVV10", "program": "dft", "known_error": "On crystals of molecules or chains in our tests, it missed measured formation enthalpies by 0.07 eV per atom and volumes by 3% on average. Its competing phases and elements may have used one too. Put on one zero, their energies agreed within 0.13 meV per atom in nine of ten, but about one magnetic run in fifty ended in another state."}, "notes": ["The hull is built from a list of measured and predicted phases of these elements, in the same method. Most of those were relaxed by a learned potential and then loosely by DFT, which in a few left the potential's cell as it was.", "The formation energy is relative to trigonal Se and orthorhombic S₈.", "Our list of phases has no other structure of this formula, so none was compared.", "The gap in r²SCAN+rVV10 is typically 20 to 30% too narrow, by our tests."], "structure": {"cell": {"a": 7.288, "b": 4.448, "c": 4.824, "beta": 90.69}, "sites": [["Se", "4c", 0.1148, 0, 0.3256], ["S", "2a", 0, 0.6933, 0]], "relaxed_in": "r²SCAN+rVV10", "before_relaxation": {"source": "a calculated one from the Alexandria database", "space_group": "C2", "cell": {"a": 7.723, "b": 4.949, "c": 4.827, "beta": 91.41}, "sites": [["Se", "4c", 0.1088, 0, 0.3277], ["S", "2a", 0, 0.7231, 0]]}}, "values": {"formation_energy_eV_per_atom": 0.035, "energy_above_hull_meV_per_atom": 35, "cohesive_energy_eV_per_atom": 2.79, "band_gap_eV": 1.45, "gap_is_direct": false, "least_direct_gap_eV": 1.63, "density_g_per_cm3": 4.04, "volume_Å3_per_atom": 26.06, "magnetic_order": "none", "dimensions_of_bonding": 1, "is_polar": true, "nearest_neighbours_Å": {"Se–S": 2.24}, "neighbours": {"Se": "1 S at 2.24 Å and 1 Se at 2.39 Å (S–Se–Se 104°)", "S": "2 Se at 2.24 Å (105° apart)"}, "lowest_mixture_of_other_formulas": [{"formula": "Se", "share_of_atoms": 0.667}, {"formula": "S", "share_of_atoms": 0.333}], "energy_above_that_mixture_meV_per_atom": 35}, "notes_on_the_results": {"notes": ["DFT reaches this structure both by itself and after a learned potential has taken the relaxation's first steps. No distortion of lower symmetry was looked for, except any that an order of spins or orbitals brings, so the crystal may be unstable against one.", "The strongest bonds, judged by their lengths, form chains, and the shortest contact between those is Se–S at 3.35 Å.", "No moments survive from a start with parallel spins.", "The band gap is indirect, from the zone-boundary point k = (1, 0, −0.5) to a point near k = (0, 0.67, 0.5). The least direct gap lies at a point near k = (1, 0.28, −0.5). Here k is in the reciprocal axes of the conventional cell."]}, "run_times": {"relaxation_and_ground_state": ["The learned potential PET-MAD, first guess at the structure, which DFT may not use (3 atoms): 14 s on 4 vCPUs (AMD EPYC).", "r²SCAN+rVV10 single point, 2 runs (3 atoms, 90 k-points, spin-polarised): 6 to 7 s each on 4 vCPUs (AMD EPYC).", "r²SCAN+rVV10 relaxation, 4 runs (3 atoms): from 6 s (72 k-points, 6 steps) to 11 s (128 k-points, 9 steps) on 4 vCPUs (AMD EPYC), summing to 35 s.", "r²SCAN+rVV10 relaxation (3 atoms, 486 k-points, 8 steps): 13 s on 16 vCPUs (AMD EPYC).", "r²SCAN+rVV10 single point with band energies, 3 runs (3 atoms, 128 k-points): from 6 s (bands at 27 k-points) to 12 s (bands at 215 k-points) on 4 vCPUs, summing to 25 s.", "Together these used 9.3 vCPU-minutes."]}}